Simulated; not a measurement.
{"title": "The resistivity that dilute Ru adds to Al3Zr", "method": "Plane-wave PAW DFT in our DFT code, at 570 eV with a Fermi–Dirac smearing of 0.1 eV. In a small cell of 72 sites, r²SCAN relaxed each defect from one or more shaken starts with no symmetry, and the lowest end was searched for lower electronic and magnetic states in each functional but LAK, which is run without spin, and only where r²SCAN finds no moment. A moment that gains under 0.01 eV is dropped. That form, and up to two within 0.2 eV of it, were then relaxed with their symmetry held in a large cell of 200 sites at the crystal's own lattice, which chose between them. The resistivity is that of a lone defect in the infinite metal, to all orders in the large cell's self-consistent potential (on 3×3×3 k-points), and is averaged over its equivalent sites and orientations. One at.% is one defect for each 100 of the crystal's atoms. PBEsol, RPBE and LAK take the same structure, scaled to their own volume of the crystal. It's the cold, dilute limit, with no phonons, clusters or Kondo effect, and with no spin–orbit coupling unless that is named.", "our tests": "In our r²SCAN tests on about ten symmetric defects in six good metals, a denser mesh or a smearing of 0.04 eV changed the resistivity by at most 2%, and a cell of half the size by at most 4% (or 5% for one very weak scatterer). On 28 impurities' places, about twice as many fresh starts of the same kinds found nothing lower by more than about 0.01 eV, but other kinds of start often did. The functionals' spread is no bound on the error. Where H, B, C, N, O, F, P, S, Cl or Ar stands for a host atom, it was also searched from farther off that site. That found a lower form or pair at about one site in five, as their records say. Other guests had that search only in a few roomy hosts. About 600 of the searched sites also had a wider search in VASP, which led to a still lower form or pair at about 4% of them, so some of the rest probably have one too.", "lab check": "This method passed its lab check on elemental metals. The main method differed from the measured residual resistivities of 67 solutes and vacancies, in 12 elemental metals, by 30% on average, where our limit for passing is 35%. The 6 vacancies were off by a factor of 1.6 on average (5 too high), and the 12 solutes in cobalt by a factor of 1.6 on average (11 too low). The worst was a magnetic solute, too low by a factor of 4.9 in r²SCAN, but within a quarter in three other functionals. The main method differed from 6 less certain values, among them Ru's only two, by a factor of 2.3 on average. We found no measurement for Rh, Ir or a compound.", "host": {"formula": "Al3Zr", "structure": "D023", "space group": "I4/mmm (139)", "a, b and c in r²SCAN, Å": [4.002, 4.002, 17.221]}, "defects": [{"defect": "Ru on the Zr site", "the added resistivity in the dilute limit, in µΩ·cm per at.%, as a mean over directions": {"r²SCAN": 62.3, "PBEsol": 61.8, "RPBE": 62.7, "LAK": 61.5}, "the methods' range, as % of their mean": 2, "that resistivity along each axis, in r²SCAN": {"a": 45.1, "c": 96.8}, "that resistivity from the small cell, in r²SCAN": {"relaxed": 62.0, "with the host's atoms left on their sites": 61.0}, "the relaxed defect, in r²SCAN": {"nearest atoms' distances from it, Å (and those of their sites in the perfect crystal)": ["1 Al at 2.51 (2.52)", "2 Al at 2.64 (2.65)", "2 Al at 2.71 (2.85)", "2 Al at 2.85 (2.96)", "2 Al at 2.91 (2.96)", "1 Al at 2.99 (3.15)"], "largest move of a host atom, Å": 0.16, "distance from the site's middle, Å": 0.44, "swelling of the crystal at a fixed number of sites, Å³, from the stress": -9.5, "Bader charge, e": -2.56, "host atoms' median Bader charges, e": {"Zr": 0.82}}, "search": {"starts": 1}}, {"defect": "Ru on the Al site 4c", "the added resistivity in the dilute limit, in µΩ·cm per at.%, as a mean over directions": {"r²SCAN": 49.2, "PBEsol": 49.1, "RPBE": 49.2, "LAK": 48.8}, "the methods' range, as % of their mean": 1, "that resistivity along each axis, in r²SCAN": {"a": 33.8, "c": 80.1}, "that resistivity from the small cell, in r²SCAN": {"relaxed": 53.4, "with the host's atoms left on their sites": 60.2}, "the relaxed defect, in r²SCAN": {"nearest atoms' distances from it, Å (and those of their sites in the perfect crystal)": ["4 Al at 2.71 (2.83)", "4 Al at 2.78 (2.95)", "4 Zr at 2.92 (2.86)"], "largest move of a host atom, Å": 0.17, "swelling of the crystal at a fixed number of sites, Å³, from the stress": 0.1, "Bader charge, e": -2.54, "host atoms' median Bader charges, e": {"Zr": 0.83}}, "search": {"starts": 1}}, {"defect": "Ru on the Al site 4d", "the added resistivity in the dilute limit, in µΩ·cm per at.%, as a mean over directions": {"r²SCAN": 63.6, "PBEsol": 62.6, "RPBE": 62.2, "LAK": 62.7}, "the methods' range, as % of their mean": 2, "that resistivity along each axis, in r²SCAN": {"a": 43.4, "c": 104.0}, "that resistivity from the small cell, in r²SCAN": {"relaxed": 65.3, "with the host's atoms left on their sites": 71.1}, "the relaxed defect, in r²SCAN": {"nearest atoms' distances from it, Å (and those of their sites in the perfect crystal)": ["4 Al at 2.74 (2.83)", "4 Al at 2.75 (2.93)", "4 Zr at 3.04 (3.02)"], "largest move of a host atom, Å": 0.2, "swelling of the crystal at a fixed number of sites, Å³, from the stress": -2.1, "Bader charge, e": -2.46, "host atoms' median Bader charges, e": {"Zr": 0.83}}, "search": {"starts": 1}}, {"defect": "Ru on the Al site 4e", "the added resistivity in the dilute limit, in µΩ·cm per at.%, as a mean over directions": {"r²SCAN": 69.8, "PBEsol": 69.6, "RPBE": 70.6, "LAK": 69.0}, "the methods' range, as % of their mean": 2, "that resistivity along each axis, in r²SCAN": {"a": 45.5, "c": 118.0}, "that resistivity from the small cell, in r²SCAN": {"relaxed": 70.6, "with the host's atoms left on their sites": 71.3}, "the relaxed defect, in r²SCAN": {"nearest atoms' distances from it, Å (and those of their sites in the perfect crystal)": ["4 Al at 2.83 (2.94)", "4 Al at 2.87 (2.94)", "4 Zr at 2.88 (2.83)"], "largest move of a host atom, Å": 0.11, "swelling of the crystal at a fixed number of sites, Å³, from the stress": -2.0, "Bader charge, e": -1.86, "host atoms' median Bader charges, e": {"Zr": 0.83}}, "search": {"starts": 1}}], "where it sits": {"about": "Each place's energy over the lowest one's, in eV, with any host atom that it replaces returned to the crystal. Vibrations are left out, and this doesn't say how much dissolves. The energies depend on the host's chemical potentials, and are given at the two outer bounds, where one of its own point defects costs nothing. A compound that forms a second phase first can stop an eV or more short of either. A functional is left out if those defects lack it, or if in it they would form by themselves. A place that is lowest at both bounds is lowest at any composition, and otherwise these don't settle it.", "at the bound that is rich in Al": {"on the Zr site": {"r²SCAN": 0.0, "PBEsol": 0.0, "RPBE": 0.0}, "on the Al site 4c": {"r²SCAN": 1.74, "PBEsol": 1.51, "RPBE": 1.42}, "on the Al site 4d": {"r²SCAN": 1.72, "PBEsol": 1.54, "RPBE": 1.46}, "on the Al site 4e": {"r²SCAN": 2.08, "PBEsol": 1.89, "RPBE": 1.79}}, "at the bound that is rich in Zr": {"on the Zr site": {"r²SCAN": 2.02, "PBEsol": 1.95, "RPBE": 1.84}, "on the Al site 4c": {"r²SCAN": 0.02, "PBEsol": 0.0, "RPBE": 0.0}, "on the Al site 4d": {"r²SCAN": 0.0, "PBEsol": 0.03, "RPBE": 0.04}, "on the Al site 4e": {"r²SCAN": 0.36, "PBEsol": 0.37, "RPBE": 0.37}}, "halfway between those": {"on the Zr site": {"r²SCAN": 0.15, "PBEsol": 0.22, "RPBE": 0.21}, "on the Al site 4c": {"r²SCAN": 0.02, "PBEsol": 0.0, "RPBE": 0.0}, "on the Al site 4d": {"r²SCAN": 0.0, "PBEsol": 0.03, "RPBE": 0.04}, "on the Al site 4e": {"r²SCAN": 0.36, "PBEsol": 0.37, "RPBE": 0.37}}}, "series": ["The resistivity of Ru in place of an atom in conductors for wiring", "The resistivity of foreign atoms on the Zr site of Al3Zr", "The resistivity of foreign atoms on the Al site 4c of Al3Zr", "The resistivity of foreign atoms on the Al site 4d of Al3Zr", "The resistivity of foreign atoms on the Al site 4e of Al3Zr"], "structures, in r²SCAN": {"crystal": {"primitive vectors, Å": [[0.0, -4.0022, 0.0], [-4.0022, 0.0, 0.0], [2.0011, -2.0011, -8.6106]], "atoms, Å": ["Zr -2.0011 -2.0011 -6.5657", "Zr 0 -4.0022 -2.0449", "Al -2.0011 0 0", "Al 0 -2.0011 0", "Al 0 -2.0011 -4.3053", "Al -2.0011 -4.0022 -4.3053", "Al -2.0011 -2.0011 -2.1613", "Al 0 -4.0022 -6.4493"], "supercell, in primitive vectors": [[2, -2, 1], [-2, -3, -1], [3, 2, -1]]}, "Ru on the Zr site": {"place in the crystal, Å": [-2.001, -2.001, -6.566], "nearest atoms, from there": ["Ru 0.221 0.221 0.313", "Al -1.888 -1.888 0.085", "Al 1.88 -1.911 0.112", "Al -1.911 1.88 0.112", "Al 1.908 0.002 -1.971", "Al 0.002 1.908 -1.971", "Al -1.939 -0.01 -2.004", "Al -0.01 -1.939 -2.004", "Al 1.989 1.989 0.135", "Al -1.959 0.013 2.227", "Al 0.013 -1.959 2.227", "Al 1.997 0.023 2.263", "Al 0.023 1.997 2.263", "Zr 4.009 0.001 0.011", "Zr 0.001 4.009 0.011", "Zr -4.036 -0.009 -0.006", "Zr -0.009 -4.036 -0.006", "Zr -0.002 -0.002 -4.138", "Al 0.008 0.008 4.41", "Al 3.963 -1.981 -2.031", "Al -1.981 3.963 -2.031", "Al 1.976 -3.971 -2.037", "Al -3.971 1.976 -2.037", "Al 1.986 3.976 -2.03", "Al 3.976 1.986 -2.03", "Al -1.985 -3.975 -2.043", "Al -3.975 -1.985 -2.043"]}, "Ru on the Al site 4c": {"place in the crystal, Å": [-2.001, 0.0, 0.0], "nearest atoms, from there": ["Ru 0 0 0", "Al -1.913 -1.92 0", "Al 1.913 -1.92 0", "Al -1.913 1.92 0", "Al 1.913 1.92 0", "Al 0 -1.925 -2.006", "Al 0 1.925 2.006", "Al 0 -1.925 2.006", "Al 0 1.925 -2.006", "Zr 2.039 0 2.089", "Zr -2.039 0 -2.089", "Zr -2.039 0 2.089", "Zr 2.039 0 -2.089", "Al -3.999 0 0", "Al 3.999 0 0", "Al 0 -4.017 0", "Al 0 4.017 0", "Al 0 0 4.299", "Al 0 0 -4.299", "Zr -1.996 -3.994 -2.044", "Zr 1.996 -3.994 -2.044", "Zr 1.996 3.994 2.044", "Zr -1.996 3.994 -2.044", "Zr -1.996 3.994 2.044", "Zr 1.996 -3.994 2.044", "Zr -1.996 -3.994 2.044", "Zr 1.996 3.994 -2.044"]}, "Ru on the Al site 4d": {"place in the crystal, Å": [0.0, -2.001, -4.305], "nearest atoms, from there": ["Ru 0 0 0", "Al 1.941 -1.941 0", "Al -1.941 -1.941 0", "Al 1.941 1.941 0", "Al -1.941 1.941 0", "Al 1.935 0 1.957", "Al -1.935 0 1.957", "Al 0 -1.935 -1.957", "Al 0 1.935 -1.957", "Zr 2.035 0 -2.261", "Zr -2.035 0 -2.261", "Zr 0 -2.035 2.261", "Zr 0 2.035 2.261", "Al -4.041 0 0.006", "Al 4.041 0 0.006", "Al 0 -4.041 -0.006", "Al 0 4.041 -0.006", "Al 0 0 4.285", "Al 0 0 -4.285", "Al -3.999 -2.003 -2.118", "Al 3.999 -2.003 -2.118", "Al 2.003 -3.999 2.118", "Al -2.003 -3.999 2.118", "Al -3.999 2.003 -2.118", "Al 2.003 3.999 2.118", "Al 3.999 2.003 -2.118", "Al -2.003 3.999 2.118"]}, "Ru on the Al site 4e": {"place in the crystal, Å": [-2.001, -2.001, -2.161], "nearest atoms, from there": ["Ru 0 0 0.011", "Al -1.931 0 2.08", "Al 0 1.931 2.08", "Al 1.931 0 2.08", "Al 0 -1.931 2.08", "Al -1.989 0 -2.052", "Al 1.989 0 -2.052", "Al 0 -1.989 -2.052", "Al 0 1.989 -2.052", "Zr -2.036 -2.036 0.106", "Zr 2.036 -2.036 0.106", "Zr -2.036 2.036 0.106", "Zr 2.036 2.036 0.106", "Al -4.015 0 0.007", "Al 4.015 0 0.007", "Al 0 -4.015 0.007", "Al 0 4.015 0.007", "Al 0 0 4.319", "Zr 0 0 -4.38"]}}, "run_times": ["r²SCAN relaxation of the perfect crystal in our DFT code (8 atoms): 19 s on 8 vCPUs (AMD EPYC).", "r²SCAN relaxations from several starts, without symmetry, in our DFT code, 4 runs (72 atoms): 269 to 966 s each on 16 vCPUs (AMD EPYC, AMD EPYC 9R45, Intel Xeon, Intel Xeon 6975P-C).", "r²SCAN search for lower electronic states in our DFT code, 4 runs (72 atoms): 271 to 724 s each on 16 vCPUs (AMD EPYC 9755, Intel Xeon, Intel Xeon Platinum 8259CL).", "PBEsol stresses of the perfect crystal, for its volume, in our DFT code (8 atoms): 44 s on 8 vCPUs (AMD EPYC).", "PBEsol search for lower electronic states in our DFT code, 4 runs (72 atoms): 139 to 194 s each on 16 vCPUs (Intel Xeon, Intel Xeon 6975P-C).", "RPBE stresses of the perfect crystal, for its volume, in our DFT code (8 atoms): 45 s on 8 vCPUs (AMD EPYC).", "RPBE search for lower electronic states in our DFT code, 4 runs (72 atoms): 127 to 268 s each on 16 vCPUs (AMD EPYC, AMD EPYC 9755, Intel Xeon 6975P-C).", "r²SCAN relaxation in our DFT code, 4 runs (200 atoms): 297 to 517 s each on 16 vCPUs (Intel Xeon).", "r²SCAN residual resistivity in our DFT code, 12 runs (72 to 200 atoms): 80 to 698 s each on 16 vCPUs (AMD EPYC, AMD EPYC 9755, Intel Xeon, Intel Xeon 6975P-C).", "PBEsol residual resistivity in our DFT code, 4 runs (200 atoms): 177 to 544 s each on 16 vCPUs (AMD EPYC 9R45, Intel Xeon, Intel Xeon 6975P-C).", "RPBE residual resistivity in our DFT code, 4 runs (200 atoms): 182 to 909 s each on 16 vCPUs (AMD EPYC, Intel Xeon, Intel Xeon 6975P-C).", "LAK stresses of the perfect crystal, for its volume, in our DFT code (8 atoms): 39 s on 8 vCPUs (AMD EPYC).", "LAK residual resistivity in our DFT code, 4 runs (200 atoms): 284 to 638 s each on 16 vCPUs (AMD EPYC, AMD EPYC 9755, Intel Xeon).", "r²SCAN single point on the perfect supercell in our DFT code, 2 runs (72 to 200 atoms): 9 to 32 s each on 16 vCPUs (AMD EPYC).", "PBEsol single point on the perfect supercell in our DFT code (200 atoms): 19 s on 16 vCPUs (AMD EPYC).", "RPBE single point on the perfect supercell in our DFT code (200 atoms): 23 s on 16 vCPUs (AMD EPYC).", "r²SCAN stresses of the perfect crystal, for its volume, in our DFT code (8 atoms): 35 s on 8 vCPUs (AMD EPYC)."]}